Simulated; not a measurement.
{"formula": "TaCoRuIr", "space_group": "Pmmm", "property": "optical response and colour of a metal", "method": {"name": "r²SCAN", "program": "dft", "known_error": "In our tests on 21 metals, its reflectance near 633 nm missed the measured one by 4 percentage points in the median, but by 19 to 28 in copper, TiN and AuAl₂, and in an earlier test by 38 in VN."}, "notes": ["The spectrum is that of independent particles, without local fields or spin–orbit coupling. The free electrons' damping isn't calculated, but taken as 0.1 eV. The transitions between bands are smeared by 0.1 eV, and their lifetimes, which would smooth peaks and dips, are left out.", "A reflectance is a flat surface's at normal incidence, and the colour is that of its mirror reflection in daylight. They and ε are means over polarisations. The film is free-standing and has that mean ε, and the sunlight is AM1.5G. The sphere is far smaller than the wavelength, and a value for a range is a mean over photon energy. The dip is the lowest clear local minimum from 390 to 750 nm, and its place is only rough.", "These are the figures of the magnetic order that is given, and can change much with that order. The plasma energy and colour can be far off if the moments are false.", "The lowest plasmon is taken as the first energy at which ε₁ rises through zero with an ε₂ under 2, or under 5 if that zero is sharp. The strongest peak of energy loss can lie far higher. Over 8 eV ε₁ often grazes zero, so the plasmon can be many eV wide, and another zero could have counted. Its energy hasn't been tested against measurement.", "The remaining notes are on the crystal's structure and ground state.", "r²SCAN puts the magnetic metals Cr, Fe and Co too low in energy beside many of their compounds, so one that has been made can seem unstable, most of all where that element is among its competing phases.", "r²SCAN can give a metal moments that are too large, or that the real one lacks, and can choose the wrong order."], "values": {"unscreened_plasma_energy_of_free_electrons_eV": 4.69, "least_unscreened_plasma_energy_over_polarisations_eV": 3.6, "polarisation_of_plasmon_and_onset": "along c", "lowest_plasmon_eV": 9.86, "interband_onset_eV": null, "reflectance_percent": {"450 nm": 60, "550 nm": 59, "633 nm": 58, "650 nm": 57}, "permittivity_at_633_nm": {"ε1": 13, "ε2": 34}, "dip_in_reflectance": {"wavelength_nm": 690, "reflectance_percent": 56}, "interband_ε2": {"0.5 eV": 67, "0.75 eV": 51, "1 eV": 42, "1.25 eV": 33, "1.5 eV": 29, "2 eV": 34, "3 eV": 32, "5 eV": 12}, "colour_CIELAB": {"L*": 81, "a*": -1, "b*": -1, "C*": 2}, "sunlight_absorbed_by_an_opaque_piece_percent": 38, "daylight_through_a_10_nm_film_percent": 11, "width_of_hyperbolic_range_eV": 0.0, "absorption_of_a_small_sphere_in_water_um2_per_um3": {"400 to 700 nm": 7.2, "700 to 1350 nm": 3.9}, "mean_interband_ε2_from_800_to_2500_nm": 42}, "structure": {"cell": {"a": 3.727, "b": 3.863, "c": 3.869}, "sites": [["Ta", "1a", 0, 0, 0], ["Co", "1g", 0, 0.5, 0.5], ["Ru", "1f", 0.5, 0.5, 0], ["Ir", "1d", 0.5, 0, 0.5]], "relaxed_in": "r²SCAN", "starting_structure": "a calculated one from the Alexandria database"}, "ground_state": {"method": "r²SCAN", "program": "dft", "energy_above_hull_meV_per_atom": 58, "magnetic_order": "antiferromagnetic"}, "notes_on_the_results": {"notes": ["The free electrons' plasma energy is 4.69 eV (4.9 along a, 3.6 along b and 5.4 along c). The plasmon is given for light polarised along c, where the crystal conducts best. That polarisation's ε₁ first rises through zero at 1.46 eV, but with an ε₂ of 27 that is too damped to count as a plasmon. The lowest zero that is sharp, or has little loss, is the plasmon at 9.86 eV.", "Up to 8 eV, the mean ε₂ of the transitions between bands has a local peak of 36 at 2.4 eV. For light polarised along c, the ε₂ of the transitions between bands is already over 1 at 0.3 eV, the lowest energy that is looked at, so no onset is given. A clear window, in which it stays under 1 just above the plasmon, is looked for only where the plasmon lies under 5 eV.", "At 633 nm, depending on the polarisation, it reflects 58% along a, 59% along b and 55% along c, a contrast of 4 points.", "The absorption of a small sphere of it in water has no strong, clear peak between 0.5 and 5 eV, but rises to 38 μm² per μm³ by 5 eV. The sphere's plasmon needs ε₁ near −3.5 and a small ε₂.", "From 2.66 eV to 3.24 eV, ε₁ is negative for one polarisation and positive for another, and that is the widest of several such stretches. But to count as hyperbolic it has to be larger in size than ε₂ in both, and no such range is 0.05 eV wide. Within that stretch it comes nearest at 3.07 eV, where ε is −3.9 + 35i along a, −1.0 + 32i along b and 3.2 + 28i along c."]}, "run_times": {"this_property": ["r²SCAN single point with independent-particle optics (8 atoms, 800 k-points, 400-point k-mesh for the optics, 140 bands, k·p interpolation between the k-points, spin-polarised): 95 s on 16 vCPUs (AMD EPYC)."]}}